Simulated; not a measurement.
{"formula": "Na2PtCl2F4", "space_group": "C2/m", "property": "relaxed structure and formation energy", "method": {"name": "r²SCAN", "program": "our DFT code", "known_error": "On oxides and halides in our tests, it missed measured formation enthalpies by 0.07 eV per atom and volumes by 1% on average. Its competing phases and elements may have used any of our builds. Put on one zero, their energies agreed within 0.13 meV per atom in nine of ten, but about one magnetic run in fifty ended in another state."}, "notes": ["A learned potential took the relaxation's first steps, and DFT finished it. No distortion of lower symmetry was looked for, except any that an order of spins or orbitals brings, so the crystal may be unstable against one.", "The values with spin–orbit coupling rest on a further run, with no atom moved. All the others leave it out. In our tests on six compounds, our DFT code and VASP differed by 0.01 eV per atom on average in the coupling's effect on the formation energy.", "The hull is built from a list of measured and predicted phases of these elements, in the same method. Most of those were relaxed by a learned potential and then loosely by DFT, which in a few left the potential's cell as it was.", "In our tests the cohesive energies of 22 transition metals missed by 0.4 eV per atom on average, and a compound carries its elements' errors in proportion.", "The formation energy is relative to bcc Na, fcc Pt, Cl₂ molecules and F₂ molecules.", "Our list of phases has no other structure of this formula, so none was compared.", "In our tests on compounds of Rh, Ir, Pd, Pt or Au with oxygen or a halogen, the gap in r²SCAN was typically 30 to 50% narrower than HSE06's, which may itself be too wide."], "structure": {"cell": {"a": 10.523, "b": 5.574, "c": 6.57, "beta": 111.15}, "sites": [["Na", "4i", 0.2628, 0, 0.8305], ["Pt", "2a", 0, 0, 0], ["Cl", "4i", 0.1775, 0, 0.3328], ["F", "8j", 0.1015, 0.2395, 0.9034]], "relaxed_in": "r²SCAN", "before_relaxation": {"source": "a calculated one from the Alexandria database", "space_group": "C2/m", "cell": {"a": 10.691, "b": 5.789, "c": 6.409, "beta": 111.72}, "sites": [["Na", "4i", 0.2648, 0, 0.8359], ["Pt", "2a", 0, 0, 0], ["Cl", "4i", 0.1827, 0, 0.3392], ["F", "8j", 0.0984, 0.236, 0.8955]]}}, "values": {"formation_energy_eV_per_atom": -1.934, "energy_above_hull_meV_per_atom": 46, "cohesive_energy_eV_per_atom": 3.48, "band_gap_eV": 2.52, "gap_is_direct": false, "least_direct_gap_eV": 2.54, "density_g_per_cm3": 3.58, "volume_Å3_per_atom": 19.97, "magnetic_order": "none", "formation_energy_with_spin_orbit_eV_per_atom": -1.946, "band_gap_with_spin_orbit_eV": 2.46, "least_direct_gap_with_spin_orbit_eV": 2.46, "dimensions_of_bonding": 3, "is_polar": false, "nearest_neighbours_Å": {"Pt–F": 1.95, "Pt–Cl": 2.31, "Na–F": 2.32}, "neighbours": {"Na": "4 F (2 at 2.32 and 2 at 2.34 Å) and 3 Cl (1 at 3.06 and 2 at 3.13 Å) [1 more Cl at 3.72 Å]", "Pt": "4 F at 1.95 Å and 2 Cl at 2.31 Å [PtF₄Cl₂ octahedron, angles 86 to 94°]", "Cl": "1 Pt at 2.31 Å and 3 Na (1 at 3.06 and 2 at 3.13 Å)", "F": "1 Pt at 1.95 Å and 2 Na at 2.32 and 2.34 Å"}, "shortest_distances_of_other_pairs_Å": {"Na–Pt": 3.33, "Na–Na": 3.64}, "lowest_mixture_of_other_formulas": [{"formula": "Na2PtF6", "space_group": "P321", "share_of_atoms": 0.667, "formation_energy_eV_per_atom": -2.306, "structure_is_from": "the Materials Project"}, {"formula": "Na2PtCl6", "space_group": "P2_1/c", "share_of_atoms": 0.333, "formation_energy_eV_per_atom": -1.328, "structure_is_from": "Alexandria"}], "energy_above_that_mixture_meV_per_atom": 46}, "notes_on_the_results": {"notes": ["Through its 3 Cl and 4 F, Na shares edges with 4 Na and 3 Pt, and corners with 2 Na and 1 Pt. Through its 2 Cl and 4 F, Pt shares edges with 6 Na, and corners with 2 Na.", "No moments survive from a start with parallel spins.", "The band gap is indirect, from the zone-boundary point k = (1, 0, 0) to the zone-boundary point k = (0, 0, 0.5). The least direct gap lies at the zone-boundary point k = (0, 0, 0.5). Here k is in the reciprocal axes of the conventional cell."]}, "run_times": {"relaxation_and_ground_state": ["The learned potential PET-MAD, first guess at the structure, which DFT may not use (9 atoms): 11 s on 4 vCPUs (AMD EPYC).", "Our DFT code, r²SCAN single point, 3 runs (9 atoms): from 7 s (36 k-points) to 22 s (245 k-points) on 4 vCPUs (Intel Xeon), summing to 44 s.", "Our DFT code, r²SCAN relaxation (9 atoms, 48 k-points, 7 steps): 16 s on 4 vCPUs (Intel Xeon).", "Our DFT code, r²SCAN single point with band energies, 2 runs (9 atoms, 48 k-points): 15 s (bands at 35 k-points) and 22 s (bands at 118 k-points) on 4 vCPUs (Intel Xeon).", "Our DFT code, r²SCAN+SOC single point with band energies (9 atoms, 36 k-points, bands at 11 k-points): 10 s on 16 vCPUs (Intel Xeon).", "Together these used 9.9 vCPU-minutes."]}}